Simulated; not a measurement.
{"formula": "TcOCl2", "space_group": "C2/m", "property": "orbital make-up of the electronic states", "method": {"name": "r²SCAN+rVV10, with Löwdin's projections of the states", "program": "our DFT code", "known_error": "In our tests on 61 crystals, our DFT code and VASP agreed within 0.05 eV on a centre and 1 point on a share nine times in ten, but another choice of orbitals often changes a share by 10 to 60% of itself, and typically moves a centre by 0.1 eV, or by 0.3 for an early metal's d and 0.7 for a metal's p."}, "notes": ["Our DFT code projects the states on free atoms' orbitals, made orthogonal by Löwdin's method, and our own script averages over energy, so counts and shares are approximate.", "A shell's centre is the mean energy of the middle 80% of its filled states, over all its element's atoms, and its marks are the means around their 10% and 90% points. Its count includes its share of the bonds, so a formally empty shell has one too.", "What a shell has below the lowest energy that is counted, as in the 2s bands of N, O and F, is left out, so its count can be short.", "Energies are from the Fermi level, and states are counted down to −12 eV. A shell may have gaps between its marks, so its centre is a mean and needn't be a level. Weight in a distant band can pull a mark far out, and the centre too.", "Densities of states are of both spins, and are converged to about 5%, except beside narrow peaks and in dips. Those at the Fermi level are averaged over about 0.1 eV, so beside a steep edge they take in its tail.", "The rest of the states lies in shells that aren't named, such as most elements' outer s, or in no orbital, as between the atoms. Most metals' empty p shells aren't projected on, so their neighbours' counts and shares take in part of that weight.", "The remaining notes are on the crystal's structure and ground state.", "Without a U, r²SCAN+rVV10 can turn an insulating oxide or halide with moments into a metal.", "r²SCAN+rVV10 can give a metal moments that are too large, or that the real one lacks, and can choose the wrong order."], "values": {"filled_shells": {"Tc 4d": {"electrons_per_atom": 5.2, "centre_eV": -3.47, "lower_mark_eV": -6.8, "upper_mark_eV": -0.4}, "O 2p": {"electrons_per_atom": 4.7, "centre_eV": -5.0, "lower_mark_eV": -7.6, "upper_mark_eV": -2.5}, "Cl 3p": {"electrons_per_atom": 5.3, "centre_eV": -4.08, "lower_mark_eV": -6.0, "upper_mark_eV": -2.3}}, "states_at_the_fermi_level_per_eV_per_atom": 0.39, "mean_states_per_eV_per_atom_in_ranges_from_the_fermi_level": {"−1.5 to 0 eV": 0.42, "−0.3 to 0 eV": 0.43, "0 to 0.3 eV": 0.37, "0 to 1.5 eV": 0.32}, "shares_at_the_fermi_level_percent": {"Tc 4d": 65, "O 2p": 22, "Cl 3p": 12, "the rest": 2}, "states_at_the_fermi_level_per_eV_per_atom_of_its_element": {"Tc 4d": 1.02, "O 2p": 0.34, "Cl 3p": 0.091}}, "structure": {"cell": {"a": 12.46, "b": 3.688, "c": 6.714, "beta": 105.84}, "sites": [["Tc", "4i", 0.0004, 0, 0.2659], ["O", "4i", 0.4995, 0, 0.7342], ["Cl", "4i", 0.1372, 0, 0.0685], ["Cl", "4i", 0.1511, 0, 0.5777]], "relaxed_in": "r²SCAN+rVV10", "starting_structure": "a calculated one from the Open Quantum Materials Database"}, "ground_state": {"method": "r²SCAN+rVV10", "program": "our DFT code", "energy_above_hull_meV_per_atom": 68, "magnetic_order": "antiferromagnetic"}, "notes_on_the_results": {"notes": ["Within 1.5 eV of the Fermi level the density of states, per eV and atom and averaged over about 0.1 eV, is highest (0.79) at −0.65 eV. It stays above half of that from −1.03 to −0.03 eV. Within 1.5 eV of the Fermi level it is lowest (0.015) at the lower end of that range."]}, "run_times": {"this_property": ["Our DFT code, r²SCAN+rVV10 single point with density of states (16 atoms, 180 k-points, 1,100-point k-mesh for the density of states, spin-polarised): 2.9 min on 16 vCPUs (Intel Xeon)."]}}